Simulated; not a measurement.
{"formula": "Ba4MnSn3O12", "space_group": "Im-3m", "property": "surface energy and band edges", "of": {"face": "(2 1 1)", "terminations": ["half a plane of O, with Ba2Sn2O2 at 0.85 Å beneath it as cut", "half a plane of O, with Ba2MnSnO2 at 0.82 Å beneath it as cut"]}, "method": {"name": "r²SCAN+U (U = 1.7 eV on Mn) on a slab, with HSE06 for the band edges that are marked so", "program": "dft", "known_error": "Magnets with a gap are untested, and on ten faces of other crystals ionisation energies were on average 0.8 eV too low in r²SCAN and 0.4 eV off in HSE06, and up to 1.7 and 1.1 too low. No slab in those tests had a U."}, "notes": ["The slab was started in the crystal's magnetic order, and no other was tried at the face.", "The band edges are the crystal's own, and leave out the face's states in the gap, which either side may hold.", "The moments are sizes, for each element's outermost atoms, however deep those lie. Each is within a sphere whose radius is about 0.4 of its atom's shortest bond, so a change in that bond at the face changes the value by that alone.", "The cut leaves half of one plane on each side, and a face that ends in a whole plane can have very different values.", "The slab's two sides differ, so its energy and stress are their means, and any pair of numbers is in the order of the terminations.", "With a U, the d or f electrons at a face may have several states, and no other was sought.", "The slab is bare and stoichiometric. A learned potential (PET-OMat) chose its cut and starting positions, from which r²SCAN+U relaxed it, with its middle held. A reconstruction may have been missed.", "The values leave out spin–orbit coupling.", "The remaining notes are on the crystal's structure and ground state.", "In our tests on oxides, the gap in r²SCAN with a U missed measured ones by 0.5 eV on average, and was about as often too wide as too narrow.", "r²SCAN+U can choose the wrong magnetic order, or give one to a crystal that really has none."], "caution": "Some of these results are doubtful; see the notes after them.", "values": {"mean_surface_energy_J_per_m2": 1.26, "ionisation_energy_eV": [6.28, 6.22], "electron_affinity_eV": [4.67, 4.61], "ionisation_energy_hse06_eV": [7.04, 7.02], "electron_affinity_hse06_eV": [4.38, 4.36], "filled_surface_states_above_valence_top_eV": 0.71, "mean_tensile_surface_stress_averaged_over_directions_N_per_m": -0.3, "outer_atoms_move_out_from_slab_middle_A": [{"O": 0.46}, {"O": {"least": 0.19, "greatest": 0.48}}], "moment_within_spheres_of_topmost_atoms_μB": [{"Mn": 2.5}, {"Mn": 2.32}], "their_moment_within_spheres_in_the_crystal_μB": [{"Mn": 2.73}, {"Mn": 2.73}]}, "structure": {"cell": {"a": 8.154}, "sites": [["Ba", "8c", 0.25, 0.25, 0.25], ["Mn", "2a", 0, 0, 0], ["Sn", "6b", 0, 0.5, 0.5], ["O", "12d", 0.25, 0, 0.5], ["O", "12e", 0.2413, 0, 0]], "relaxed_in": "r²SCAN+U (U = 1.7 eV on Mn)", "starting_structure": "a calculated one from the Alexandria database", "slab": {"atoms": 120, "thickness_A": 20.0, "surface_cell": {"a": 7.06, "b": 11.53, "gamma": 90.0}}}, "ground_state": {"method": "r²SCAN+U", "program": "dft", "energy_above_hull_meV_per_atom": 41, "magnetic_order": "ferromagnetic", "kind_of_order_is_decided_in_this_method": false}, "notes_on_the_results": {"notes": ["Relaxing moves O atoms by up to 1.8 Å, so the values are of a face that has rearranged, and may no longer end as it was cut.", "The cut breaks 24.6 Ba–O (2.88 Å), 7.4 Sn–O (2.04 to 2.11 Å) and 2.5 Mn–O (1.97 Å) bonds per nm², for the two new faces together.", "The remaining notes are on the crystal's structure and ground state.", "The magnetic order is undecided, since the lowest states are too close to rank with confidence. The spins lie 7.1 Å or more apart and hardly couple, so they would be paramagnetic at all but the lowest temperatures.", "The gap depends on the order: in r²SCAN+U and on the same k-points, another state, with opposed spins and no net moment, has a gap that is 0.14 eV wider."]}, "run_times": {"this_property": ["The learned potential PET-OMat, first guess at the structure, which DFT may not use (20 atoms): 9 s on 4 vCPUs (AMD EPYC).", "The learned potential PET-OMat, screening and relaxations of candidate slabs, 5 runs: from 41 s (at most 96 atoms, 1 face) to 3.6 min (at most 200 atoms, 4 faces) on 16 vCPUs, summing to 9.1 min.", "r²SCAN+U single point, 15 runs (spin-polarised): from 18 s (40 atoms, 4 k-points, cell with vacuum) to 5.4 min (120 atoms, 12 k-points, cell with vacuum) on 16 vCPUs (AMD EPYC), summing to 28 min.", "r²SCAN+U single point, 4 runs (20 atoms, spin-polarised): from 14 s (54 k-points) to 47 s (144 k-points) on 4 vCPUs (AMD EPYC), summing to 1.8 min.", "r²SCAN+U relaxation in a fixed cell, 6 runs (spin-polarised, cell with vacuum): from 41 s (40 atoms, 9 k-points, 6 steps) to 6.8 min (120 atoms, 8 k-points, 7 steps) on 16 vCPUs (AMD EPYC), summing to 15 min.", "r²SCAN+U single point with band energies, 3 runs (spin-polarised, cell with vacuum): from 98 s (60 atoms, 9 k-points, bands at 13 k-points) to 12 min (120 atoms, 12 k-points, bands at 17 k-points) on 16 vCPUs (AMD EPYC), summing to 17 min.", "r²SCAN+U single point with band energies (20 atoms, 3×3×3 k-mesh, bands at 1 k-point, spin-polarised): 10 s on 4 vCPUs (AMD EPYC).", "HSE06 single point with band energies (20 atoms, 3×3×3 k-mesh, bands at 2 k-points, spin-polarised): 33 s on 16 vCPUs (AMD EPYC).", "HSE06 single point, 3 runs (spin-polarised, cell with vacuum): from 1.7 min (40 atoms, 4 k-points) to 13 min (80 atoms, 6 k-points) on 16 vCPUs (AMD EPYC), summing to 17 min.", "Together these used 23 vCPU-hours.", "These runs were for 3 cuts of its faces together."]}}